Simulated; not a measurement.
{"formula": "Sr2CaSe3", "space_group": "P-3m1", "property": "infrared spectrum", "method": {"name": "r²SCAN+rVV10, from the harmonic vibrations at Γ and the Born charges, with the response to a field in r²SCAN", "program": "dft", "known_error": "In our tests of r²SCAN on 200 measured infrared and Raman lines of 41 crystals, half of the frequencies were within 1.6% and nine in ten within 7%, soft ones worst, but no intensity was compared with a measurement."}, "notes": ["By symmetry, the optical modes are 2A1g + 2Eg, seen in Raman spectra alone; and 3A2u + 3Eu, seen in infrared spectra alone.", "Only a few kinds of bond are examined in naming a mode's motion, so it may also stretch others.", "The lines are at their harmonic, transverse frequencies. Stability away from Γ wasn't calculated. Intensities are areas, averaged over directions and for a mole of the formula as it's written. A relative one has the largest as 100, and is null where symmetry forbids the line. Brackets give the direction of the field that is absorbed. Only the main shares of the kinetic energy are given.", "The remaining notes are on the crystal's structure and ground state.", "The gap in r²SCAN+rVV10 is typically 20 to 30% too narrow, by our tests."], "structure": {"cell": {"a": 4.334, "c": 10.627}, "sites": [["Sr", "2d", "1/3", "2/3", 0.328], ["Ca", "1a", 0, 0, 0], ["Se", "1b", 0, 0, 0.5], ["Se", "2d", "1/3", "2/3", 0.8446]], "relaxed_in": "r²SCAN+rVV10", "starting_structure": "a calculated one from the Open Quantum Materials Database"}, "values": {"infrared_active_lines": 6, "strongest_line_cm-1": 166, "its_intensity_km_per_mol": 646, "total_intensity_km_per_mol": 1374, "highest_polar_longitudinal_frequency_cm-1": 250, "lines": [{"frequency_cm-1": 82, "symmetry": "Eg", "relative_intensity": null, "raman_active": true, "kinetic_energy": "Sr 62%, Se 38%"}, {"frequency_cm-1": 93, "symmetry": "Eu (⊥ c)", "relative_intensity": 0, "raman_active": false, "kinetic_energy": "Se 63%, Ca 20%, Sr 17%"}, {"frequency_cm-1": 120, "symmetry": "A1g", "relative_intensity": null, "raman_active": true, "kinetic_energy": "Se 60%, Sr 40%"}, {"frequency_cm-1": 127, "symmetry": "A2u (∥ c)", "relative_intensity": 6, "raman_active": false, "kinetic_energy": "Se 73%, Sr 20%"}, {"frequency_cm-1": 133, "symmetry": "Eg", "relative_intensity": null, "raman_active": true, "kinetic_energy": "Se 62%, Sr 38%", "motion": "stretches Sr–Se"}, {"frequency_cm-1": 140, "symmetry": "Eu (⊥ c)", "relative_intensity": 42, "raman_active": false, "kinetic_energy": "Se 54%, Sr 42%", "motion": "stretches Sr–Se"}, {"frequency_cm-1": 153, "symmetry": "A2u (∥ c)", "relative_intensity": 56, "raman_active": false, "kinetic_energy": "Se 57%, Sr 31%", "motion": "stretches Sr–Se"}, {"frequency_cm-1": 166, "symmetry": "Eu (⊥ c)", "relative_intensity": 100, "raman_active": false, "kinetic_energy": "Ca 67%, Se 31%", "motion": "stretches Ca–Se"}, {"frequency_cm-1": 193, "symmetry": "A1g", "relative_intensity": null, "raman_active": true, "kinetic_energy": "Sr 60%, Se 40%", "motion": "stretches Sr–Se"}, {"frequency_cm-1": 235, "symmetry": "A2u (∥ c)", "relative_intensity": 7, "raman_active": false, "kinetic_energy": "Ca 74%, Se 17%", "motion": "stretches Ca–Se"}]}, "ground_state": {"method": "r²SCAN+rVV10", "program": "dft", "energy_above_hull_meV_per_atom": 9, "magnetic_order": "none"}, "notes_on_the_results": {"notes": ["The Born charges, as means over directions and each element's atoms, are 2.36 for Sr, 2.32 for Ca and −2.34 for Se."]}, "run_times": {"this_property": ["r²SCAN+rVV10 finite-difference Γ-point phonons with their ground state (6 atoms, 81 k-points): 19 s on 16 vCPUs (AMD EPYC).", "r²SCAN DFPT permittivity and Born charges with their ground state (6 atoms, 81 k-points, further k-points of its own for the field's response): 26 s on 4 vCPUs (AMD EPYC).", "Together these used 6.8 vCPU-minutes."]}}